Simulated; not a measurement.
{"formula": "Ca2Ni7GaP3", "space_group": "I-4m2", "property": "barrier to an atom's migration", "of": {"atom": "Ca", "mechanism": "vacancy", "path": "the easiest"}, "method": {"name": "r²SCAN in a supercell, on paths from nudged elastic bands in the learned potential PET-MAD", "program": "The DFT code, with UPET 0.3.1 and ASE 3.30 for the paths", "known_error": "For vacancies in eight pure metals in our tests, plain r²SCAN missed measured barriers by 0.12 eV on average."}, "notes": ["The barrier is the least energy, above the lowest form of one isolated vacancy, at which the hops that were found join into an endless path. The energy to make the vacancy, its binding to other defects, and zero-point motion are left out.", "The supercell has 117 atoms and repeats every 11.6 Å, with the crystal's lattice held. The vacancy is neutral, since the crystal is a metal.", "The potential's own figures and the size corrections come from structures that the learned potential PET-MAD relaxed and DFT didn't. The potential was trained on r²SCAN.", "Each energy has its own size correction, for the strain between the defect and its periodic copies, which the potential finds in a cell of 234 atoms.", "The search follows a limited number of forms and hops, and can miss a lower path.", "Fixed settings of the search for hops, unless a run says otherwise: BFGS relaxes the defect's forms to 0.015 eV/Å or for 150 steps, whichever comes first. Each hop is first relaxed halfway along, in up to 5 of the roomiest ways past the atoms in between. Only hops that may bear on a barrier, and a few more, get a band, by one of those ways. Another way gets one only if its middle lies below that band's top, so a lower way can be missed. A band starts with 5 to 9 images between its ends, and has springs of 1 eV/Å² and the improved tangent. FIRE moves it to 0.3 eV/Å or for 25 steps, and then, with its top image climbing and looser limits for the others, to 0.04 eV/Å or for 80 steps. A band that passes a resting place is split there. A top image that hasn't settled is then moved on its own, by BFGS. A hop is given up if its ends relax to other places, if over 0.12 eV/Å is left on its top image, or if an atom jumps over 2.2 Å between images. In a larger cell BFGS relaxes each form and saddle to 0.01 eV/Å or for 110 steps, with a saddle kept from moving along its unstable mode, or along its band if none is found. It counts as lost there if its fastest atom's distance to one of its 4 nearest neighbours changes by over 0.3 Å. Any band still running 120 minutes into the search is stopped, and so is any relaxation at 180 minutes.", "Fixed settings of the denser bands in PET-MAD: up to 12 hops that still have no saddle, and may decide the easiest path or the barrier that was asked for, get such bands from two starts, and keep the lower. Those have 7 to 35 images between their ends, whatever number the run has set, and springs of 5 eV/Å². FIRE moves them whole for up to 250 steps, and only then do their top images climb, by BFGS. They are given up 220 minutes into the search, and in this potential the search's other two limits on time are 180 minutes longer than usual.", "Fixed settings of DFT's correction of a hop: it takes up to 10 quasi-Newton steps, which start from the potential's force constants and move no atom over 0.2 Å. They end once the next is predicted to change the energy by under 0.02 eV, or 0.06 after the last that is allowed, and that change is added. A saddle whose first forces reach 0.15 eV/Å (rms) is also tested by a step off it, if any step is left."], "caution": "Some of these results are doubtful; see the notes after them.", "structure": {"cell": {"a": 3.883, "c": 23.681}, "sites": [["Ca", "4e", 0, 0, 0.3397], ["Ni", "2a", 0, 0, 0], ["Ni", "4e", 0, 0, 0.2083], ["Ni", "4f", 0, 0.5, 0.0637], ["Ni", "4f", 0, 0.5, 0.5644], ["Ga", "2b", 0, 0, 0.5], ["P", "2c", 0, 0.5, 0.25], ["P", "4e", 0, 0, 0.1138]], "relaxed_in": "r²SCAN", "starting_structure": "a guess, made by putting other elements into a structure that a learned potential had relaxed, and scaling its cell"}, "values": {"barrier_eV": 0.86, "path_crosses_the_crystal": "along a, or along a like direction in a separate row", "hops_calculated_in_DFT": [{"between": "two Ca sites", "length_Å": 3.88, "direction": "along a", "saddle_above_the_lowest_form_eV": 0.86}], "neighbours_of_the_moving_atom": {"at_the_limiting_saddle": "3 Ni at 2.70 to 2.96 Å and 4 P at 2.75 to 2.94 Å", "nearest_other_atom_there": "Ni at 3.17 Å", "nearest_Ni_there_had_they_not_moved": "2.40 to 2.89 Å", "nearest_Ni_when_it_is_on_its_lattice_site": "9 at 2.97 to 3.11 Å"}, "size_correction_in_the_barrier_eV": -0.11, "by_the_learned_potential_alone": {"barrier_eV": 0.91, "energies_along_the_limiting_hop_without_size_correction_eV": [0.0, 0.02, 0.1, 0.25, 0.42, 0.53, 0.56, 0.62, 0.75, 0.9, 1.0, 1.02, 0.99, 0.95, 0.92, 0.93, 0.97, 1.01, 1.02, 0.96, 0.82, 0.68, 0.59, 0.56, 0.5, 0.37, 0.2, 0.08, 0.01, 0.0], "limiting_hop_bows_by_Å": 0.8}}, "ground_state": {"method": "r²SCAN", "program": "dft", "energy_above_hull_meV_per_atom": 4, "magnetic_order": "none"}, "notes_on_the_results": {"notes": ["For the vacancy, DFT's energy is that of a structure which the potential relaxed and DFT didn't, since DFT's forces on it were already small. Only hops between Ca's own sites were tried, though in an alloy a path through another element's may be lower.", "In the potential, and before any correction for the cell's size, the limiting hop has a resting place on the way, 0.11 eV below the saddle.", "On the potential's vacancy and saddle, r²SCAN found forces of 0.05 eV/Å (rms). Relaxing the saddle in r²SCAN moved atoms by up to 0.05 Å. That took 1 step for the saddle.", "Of 4 candidate hops, the potential has a finished band for each. With no correction for the cell's size, it has the limiting hop's top at 1.02 eV. The lowest hops that this calculation left to the potential are one of 5.06 Å, with its top at 3.20 eV; one of 3.88 Å along a, at 3.46 eV; one of 5.49 Å along ⟨110⟩, at 3.76 eV.", "By the potential alone, on structures that it relaxed and with its size corrections, joining hops into one network in the ab plane takes 2.1 eV more than its own easiest path.", "No barrier is given for all three directions, since Ca's sites don't join up in all three directions by hops of up to 6.3 Å, the longest that the search follows.", "In the supercell the potential has 1.02 eV for the saddle that limits its own easiest path, and on the same structures, with no atom moved, a second potential, PET-OMat, has 1.03 eV."]}, "run_times": {"this_property": ["The learned potential PET-MAD, relaxations and nudged elastic bands for a vacancy's hops, then single points of the smaller cell in PET-OMat (116 atoms, at least 4 paths, minima and saddles relaxed again with 233 atoms): 69 min on 16 vCPUs (AMD EPYC).", "The learned potential PET-MAD, finite-difference Hessian to precondition DFT's steps, 2 runs (116 atoms): 3.8 to 3.9 min each on 4 vCPUs (AMD EPYC).", "r²SCAN single point, 3 runs (116 atoms, 32 k-points): 3.3 to 11 min each on 16 vCPUs (Intel Xeon), summing to 20 min.", "Together these used 24 vCPU-hours."]}}